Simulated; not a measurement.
{"formula": "PaRuV2O8", "space_group": "Cmmm", "property": "band gap", "method": {"name": "HSE06, without phonons or spin–orbit coupling", "program": "dft", "known_error": "In our tests on 44 magnetic insulators of 3d metals, HSE06 missed the measured gap, mostly an edge of absorption, by 0.7 eV on average, and was usually too wide."}, "notes": ["Whether the gap is direct is judged in the zone of the magnetic cell, which is twice as large as the crystal's primitive cell and folds its bands.", "Spin–orbit coupling, which is left out, may narrow this gap, as it does those of UO₃'s forms by 0.4 to 1.0 eV (Wei et al., 2025).", "Without it, HSE06's gaps for four of those are 0.3 to 1.3 eV wider than the measured ones.", "An atomic sphere holds only a third to three quarters of a 4d or 5d ion's spin.", "The remaining notes are on the crystal's structure and ground state.", "Few compounds of Pa have been made, so a missing competing phase is likelier than usual.", "The magnetic orders were compared without spin–orbit coupling, which is strong on Ru, and can change which is lowest.", "r²SCAN+U can choose the wrong magnetic order, or give one to a crystal that really has none."], "caution": "Some of these results are doubtful; see the notes after them.", "values": {"band_gap_eV": 1.56, "gap_type": "indirect", "least_direct_gap_eV": 1.6, "band_gap_with_spin_orbit_eV": null, "sizes_of_the_largest_moments_within_atomic_spheres_μB": {"V": 0.79, "Ru": 0.64}}, "structure": {"cell": {"a": 6.647, "b": 6.67, "c": 6.134}, "sites": [["Pa", "2a", 0, 0, 0], ["Ru", "2d", 0, 0, 0.5], ["V", "4l", 0, 0.5, 0.2671], ["O", "4g", 0.3168, 0, 0], ["O", "4h", 0.3029, 0, 0.5], ["O", "8n", 0, 0.2188, 0.2707]], "relaxed_in": "r²SCAN+U (U = 1 eV on V)", "starting_structure": "a calculated one from the Alexandria database"}, "ground_state": {"method": "r²SCAN+U", "program": "dft", "energy_above_hull_meV_per_atom": 59, "band_gap_eV": 0.36, "band_gap_with_spin_orbit_eV": 0.35, "magnetic_order": "antiferromagnetic"}, "notes_on_the_results": {"notes": ["HSE06's result is from a start with the d or f orbitals filled another way.", "From the usual start a spin shrank or turned over, and the run ended 1 meV per atom higher, with no atom moved.", "HSE06 can hold up moments and open a false gap in a compound of a 4d or 5d metal that is really a metal, as many ruthenates and molybdates are.", "HSE06 with spin–orbit coupling isn't set up here for magnets. The change that the coupling makes in r²SCAN+U would leave a gap of 1.56 eV, but what it does to this partly filled shell there needn't hold in HSE06.", "The remaining notes are on the crystal's structure and ground state.", "In its magnetic order, a distortion shifts atoms by up to 0.02 Å, which is averaged out in the structure that is given."]}, "run_times": {"this_property": ["HSE06 single point with band energies, 2 runs (24 atoms, 30 k-points, bands at 9 k-points, spin-polarised): 13 to 14 min each on 16 vCPUs (Intel Xeon).", "PBEsol+U single point, 2 runs (24 atoms, 12 k-points, spin-polarised): 23 to 29 s each on 4 vCPUs (Intel Xeon).", "PBEsol+U search for the lowest filling of the orbitals (24 atoms, 12 k-points, spin-polarised, light settings): 3.2 min on 4 vCPUs (Intel Xeon).", "Together these used 7.4 vCPU-hours."]}}